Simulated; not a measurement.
{"formula": "BiGa2IrO8", "space_group": "Cmmm", "property": "magnetic ground state among collinear orders", "method": {"name": "r²SCAN", "program": "The DFT code, and the DFT code for spin–orbit coupling, in r²SCAN's locally collinear form", "known_error": "On insulators without a U in our tests, it told rightly whether a magnet has a net moment or is an antiferromagnet in 124 of 135, missed measured ordered moments by 0.4 μB on average, and gave an order to 9 of 22 that really have none. Its competing phases and elements may have used one too. Put on one zero, their energies agreed within 0.13 meV per atom in nine of ten, but about one magnetic run in fifty ended in another state."}, "notes": ["The moments are spins alone, and a site's is that within a sphere whose radius is about 0.4 of its atom's shortest bond. That holds only a third to three quarters of a 4d or 5d ion's spin.", "A label such as O2 counts that element's sites, in the structure's order.", "The values with spin–orbit coupling rest on a further run, with no atom moved and the spins started along c. All the others leave it out.", "The magnetic orders were compared without spin–orbit coupling, which is strong on Ir, and can change which is lowest."], "caution": "Some of these results are doubtful; see the notes after them.", "values": {"magnetic_order": "antiferromagnetic", "kind_of_order_is_decided_in_this_method": true, "net_moment_μB_per_formula_unit": 0.0, "site_moments_μB": {"Ir": [0.79, -0.79], "O2": [0.17, -0.17], "O3": [0.07, -0.07]}, "with_spin_orbit": {"sizes_of_spin_moments_μB": {"Ir": 0.69, "O": {"from": 0.01, "to": 0.15}}}, "without_it_on_the_same_k_points": {"sizes_of_spin_moments_μB": {"Ir": 0.8, "O": {"from": 0.0, "to": 0.17}}}, "list_of_orders": [{"order": "the ground state's order (spins opposed in all of the Ir–Ir pairs at 4.60 Å and all at 6.29 Å)", "energy_meV_per_magnetic_atom": -34}, {"order": "spins opposed in all of the Ir–Ir pairs at 4.60 Å and none at 6.29 Å", "energy_meV_per_magnetic_atom": -29}, {"order": "spins opposed in half of the Ir–Ir pairs at 4.60 Å and all at 6.29 Å", "energy_meV_per_magnetic_atom": -27}, {"order": "spins opposed in half of the Ir–Ir pairs at 4.60 Å and none at 6.29 Å", "energy_meV_per_magnetic_atom": -23}, {"order": "parallel spins", "energy_meV_per_magnetic_atom": 0}]}, "structure": {"cell": {"a": 6.463, "b": 6.55, "c": 6.286}, "sites": [["Bi", "2a", 0, 0, 0], ["Ga", "4l", 0, 0.5, 0.2556], ["Ir", "2d", 0, 0, 0.5], ["O", "4g", 0.3195, 0, 0], ["O", "4h", 0.2997, 0, 0.5], ["O", "8n", 0, 0.1985, 0.2683]], "relaxed_in": "r²SCAN", "starting_structure": "a calculated one from the Alexandria database"}, "ground_state": {"method": "r²SCAN", "program": "The DFT code, and the DFT code for spin–orbit coupling, in r²SCAN's locally collinear form", "energy_above_hull_meV_per_atom": 35}, "notes_on_the_results": {"notes": ["By their coarse meshes of k-points, the list's energies can be several meV off.", "Spins are opposed in all of the Ir–Ir pairs at 4.60 Å and in all at 6.29 Å.", "This is the lowest state found from seven collinear starts. The list's distances and energies, per Ir, are from rougher runs with fewer k-points, on the structure relaxed from parallel spins. With the two compared states relaxed and with the full k-points, this state lies 34 meV per Ir below parallel spins. The list leaves out further states, from −5.6 up. In the list, the state at 0 is a metal.", "Without a U, the gap in r²SCAN of a compound with moments on an open d shell can be several times too narrow.", "The two runs' gaps are 0.63 eV with the coupling and 0.57 eV without it. The gap with the coupling is given as it stands, so its difference from the ground state's own gap includes the change of PAW data.", "With spin–orbit coupling, Ir's spin density can point many ways within each atom, and r²SCAN has no unique form for that. The run with it takes the locally collinear form, which follows the spin's direction at each point. The gap and Ir's spin can depend strongly on that choice, and on the code. The projected form, which is the DFT code's default and takes only the spin along one axis, tends to give narrower gaps, and the multicollinear form wider ones. None is known to be the most accurate.", "The integral of the spin density's size, whatever its direction, is 1.78 μB per formula unit with the coupling and 1.96 without it."]}}